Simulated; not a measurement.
{"formula": "Fr2NaAlSb2", "space_group": "Ibam", "property": "Mössbauer parameters", "of": {"nucleus": "121Sb"}, "method": {"name": "r²SCAN+rVV10", "program": "dft", "known_error": "In our tests its isomer shifts missed 16 measured ones by 0.5 mm/s on average, and its quadrupole couplings missed 83 measured ones of various elements, three of them Sb's, by 10% in the median."}, "notes": ["The parameters are for atoms at rest. Velocities are for the γ ray of 37.13 keV. The coupling is eQVzz, for the ground level's tabulated quadrupole moment Q of −543 mb (Stone, IAEA, INDC(NDS)-0833, 2021).", "The isomer shift is against InSb, from the density at the nucleus by a straight line that is fitted to the measured shifts of 16 sites. In our tests that line put InSb itself at +0.47 mm/s, and not at zero. How well it ranks similar crystals hasn't been tested.", "Spin–orbit coupling is left out, which can move the gradients at and beside Sb. In our tests it moved some heavy elements' by next to nothing, and Bi's in Bi₂Se₃ by over half.", "The remaining notes are on the crystal's structure and ground state.", "Nearly all the compounds of Fr from which the hull is built are copies of like elements' compounds, so a missing competing phase is likelier than usual.", "The gap in r²SCAN+rVV10 is typically 20 to 30% too narrow, by our tests.", "With spin–orbit coupling a gap in r²SCAN+rVV10 is usually too narrow, so it needn't be nearer the real one than the gap without."], "structure": {"cell": {"a": 7.324, "b": 17.28, "c": 7.105}, "sites": [["Fr", "8j", 0.2259, 0.1744, 0], ["Na", "4a", 0, 0, 0.25], ["Al", "4b", 0.5, 0, 0.25], ["Sb", "8j", 0.2039, 0.4143, 0]], "relaxed_in": "r²SCAN+rVV10", "starting_structure": "a guess, made by putting other elements into another crystal's structure, with its cell estimated from like compounds, by learned potentials and a fit to DFT's volumes"}, "values": {"sites": {"Sb": {"isomer_shift_mm_per_s": 0.87, "quadrupole_coupling_mm_per_s": 5.96, "Vzz_1e21_V_per_m2": -13.6, "asymmetry": 0.35, "Vzz_axis": "at 89° to its shortest bond (to Al)"}}}, "ground_state": {"method": "r²SCAN+rVV10", "program": "dft", "energy_above_hull_meV_per_atom": 0, "magnetic_order": "none"}, "notes_on_the_results": {"notes": ["By Löwdin's projections, Sb's valence shell holds 1.63 s and 4.29 p electrons, of which the p orbital along the axis of Vzz holds 1.62 electrons, and the two across it 1.33 each on average. These counts move charge from anions to cations, so they compare only between sites with like neighbours, and to about 0.03 electron. In our tests such counts followed large changes of a gradient, but not always those of about 10%. In a few test crystals an s electron was worth about −19 mm/s of shift, and a p electron +1."]}, "run_times": {"this_property": ["r²SCAN+rVV10 single point with electric field gradients (12 atoms, 96 k-points): 25 s on 4 vCPUs (AMD EPYC).", "r²SCAN+rVV10 single point (12 atoms, 96 k-points): 31 s on 4 vCPUs (AMD EPYC).", "Together these used 3.7 vCPU-minutes."]}}